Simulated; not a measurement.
{"material": "amorphous Si₇₀P₃₀ oxide", "family": "silicate glasses and oxynitrides", "design": {"base": "Si", "second": "P", "second_percent": 30, "third": null, "third_percent": 0, "fourth": null, "fourth_percent": 0, "nitrogen": 0}, "nominal_atomic_percent": {"O": 68.25, "P": 9.52, "Si": 22.22}, "method": "One cell of this glass, which learned potentials quenched from the melt and DFT then relaxed. One cell's values scatter about the glass's. Springs kept the hot anions from pairing. So fast a quench leaves more disorder than a real glass has, and the composition may really crystallise or unmix. VASP then calculated the cells in r²SCAN+rVV10 at one k-point, without spin. A cell counts as relaxed if no force is over 0.15 eV/Å. A learned potential proposes how the ions follow a strain or a field, and directions in which it slides are pinned. That can leave one cell's modulus a fifth too high. The moduli are Voigt's averages, an upper bound. Neighbours are counted within 1.32 times the cation's usual distance to its three nearest anions, and their means are over the cations. The mean bond length averages each kind of bond's median. The formation energy is from the elements' crystals and molecules, whose runs had their own cutoff and k-meshes, with no correction. The electrons' responses are plain r²SCAN's. The spectrum is of independent electrons on a finer mesh, with the empty bands raised by HSE06's shift. Tauc's line is fitted where α is 30,000 to 200,000 per cm, and no gap is given where it ends well below the cells' lowest transitions. The index is at 633 nm, from ε∞ in a finite field, with that spectrum's dispersion.", "check_against_measurements": {"summary": "Against measurements on dense films and bulk glasses of oxides and oxynitrides, this method's mean error, and its root-mean-square error in a change, were: density 1% low and 5% (45 cases); Young's modulus 18% low and 21% (29 cases); index 1% high and 3% (34 cases); dielectric constant κ 3% low and 37% (76 cases); Tauc gap 13% low and 23% (31 cases, and 1 with no value). Over amorphous materials of all sorts, they were 1% high and 2% for 50 bond lengths, and 1% high and 13% for 53 coordination numbers. No formation energy or thermal conductivity was compared.", "properties": {"density": {"bar": "met", "least_change_taken_as_resolved": "12%"}, "Young's modulus": {"bar": "missed, with an error in a change of 21% (23% among films), against a bar of 11% and 64% for predicting no change", "least_change_taken_as_resolved": "26%"}, "refractive index": {"bar": "missed, with an error in a change of 4.1% among films, against a bar of 3.5% and 19% for predicting no change", "least_change_taken_as_resolved": "7%"}, "dielectric constant κ": {"bar": "missed, with an error in a change of 37% (45% among films), against a bar of 15% and 90% for predicting no change", "least_change_taken_as_resolved": "45%"}, "Tauc gap": {"bar": "missed, with an error in a change of 23%, against a bar of 9% and 39% for predicting no change", "least_change_taken_as_resolved": "26%"}, "mean bond length": {"bar": "missed, with an error in a change of 2.7% among films, against a bar of 2% and 22% for predicting no change", "least_change_taken_as_resolved": "4%"}, "mean coordination number": {"bar": "missed, with an error in a change of 13% (15% among films), against a bar of 10% and 69% for predicting no change", "least_change_taken_as_resolved": "17%"}}}, "atoms_in_the_cell": {"O": 71, "P": 10, "Si": 23}, "density_g_per_cm3": 2.249, "youngs_modulus_gpa": 49.94, "mean_coordination": 4.03, "mean_bond_length_angstrom": 1.604, "formation_energy_ev_per_atom": -2.71, "bulk_modulus_gpa": 37.299, "shear_modulus_gpa": 19.556, "failures": [], "structure_from_the_learned_potential": {"cubic_cell_side_angstrom": 11.519, "positions_angstrom": {"O": [[5.57, 9.105, 2.518], [0.616, 11.446, 2.321], [4.219, 4.524, 1.927], [2.7, 7.706, 10.909], [10.05, 0.245, 3.752], [4.137, 7.636, 8.892], [6.398, 6.949, 1.418], [5.673, 11.28, 7.759], [3.542, 9.631, 7.391], [7.828, 9.875, 7.688], [11.026, 6.551, 7.235], [10.113, 11.398, 8.486], [1.633, 7.733, 8.061], [2.62, 1.931, 2.793], [7.936, 6.789, 5.939], [9.864, 1.438, 10.452], [5.482, 3.348, 11.446], [7.972, 9.049, 1.387], [7.101, 0.107, 2.897], [7.579, 7.749, 3.621], [4.975, 1.864, 2.002], [9.009, 5.075, 7.783], [7.378, 3.327, 6.693], [10.856, 4.665, 0.701], [4.963, 6.386, 10.845], [9.614, 6.833, 0.181], [11.091, 9.001, 7.828], [1.406, 9.084, 1.108], [9.547, 7.088, 9.053], [3.231, 0.743, 7.792], [7.32, 5.065, 11.364], [1.841, 1.414, 9.726], [6.615, 1.327, 5.098], [10.667, 10.862, 6.056], [0.54, 6.741, 11.109], [7.354, 7.432, 10.459], [7.879, 2.476, 0.142], [1.176, 2.418, 0.674], [3.801, 11.082, 2.818], [9.356, 2.522, 8.213], [9.206, 9.212, 10.583], [0.127, 2.393, 3.155], [7.698, 0.63, 8.906], [8.061, 10.794, 5.104], [6.503, 10.151, 9.802], [8.769, 5.212, 2.583], [5.597, 10.608, 4.696], [3.063, 0.698, 0.508], [8.164, 3.329, 4.171], [2.66, 6.678, 1.588], [9.972, 1.469, 1.52], [6.662, 3.766, 2.302], [4.924, 8.795, 11.042], [0.09, 6.935, 1.802], [3.491, 7.188, 6.343], [7.201, 3.594, 9.281], [0.71, 11.313, 11.318], [8.344, 11.381, 0.272], [11.057, 4.981, 9.27], [4.082, 10.71, 9.734], [6.749, 5.389, 4.127], [1.083, 2.092, 7.389], [9.108, 1.521, 5.806], [3.463, 6.081, 3.949], [1.095, 11.135, 8.03], [1.744, 4.403, 2.596], [10.416, 9.935, 1.207], [0.761, 8.155, 5.713], [5.445, 11.104, 0.39], [3.667, 8.813, 4.236], [5.612, 7.309, 5.011]], "P": [[5.232, 10.318, 10.721], [7.028, 10.814, 8.444], [0.372, 7.866, 7.085], [4.09, 7.592, 10.439], [7.697, 4.475, 3.209], [10.229, 5.825, 8.436], [6.86, 11.472, 4.328], [7.073, 6.822, 4.781], [10.975, 6.112, 0.613], [1.72, 1.077, 8.201]], "Si": [[2.997, 5.419, 2.525], [9.299, 1.134, 8.996], [4.111, 10.952, 8.102], [3.641, 0.955, 2.011], [8.966, 7.63, 10.449], [10.959, 1.011, 2.7], [6.543, 6.445, 11.428], [1.658, 1.119, 11.337], [11.124, 10.606, 7.569], [4.626, 9.915, 3.528], [6.894, 8.255, 2.232], [0.444, 10.373, 1.108], [3.99, 7.326, 4.814], [8.999, 1.339, 0.289], [9.51, 0.065, 5.221], [5.271, 3.367, 1.551], [1.45, 7.465, 0.811], [6.994, 3.564, 10.89], [7.808, 2.407, 5.449], [1.397, 2.861, 2.263], [8.977, 9.933, 0.51], [8.235, 3.661, 8.03], [3.164, 8.067, 7.62]]}}, "structure_relaxed_by_dft": {"cubic_cell_side_angstrom": 11.559, "positions_angstrom": {"O": [[5.603, 9.138, 2.532], [0.608, 11.481, 2.314], [4.24, 4.554, 1.915], [2.729, 7.739, 10.958], [10.102, 0.258, 3.777], [4.137, 7.669, 8.926], [6.419, 6.984, 1.414], [5.688, 11.329, 7.803], [3.549, 9.672, 7.424], [7.849, 9.941, 7.707], [11.074, 6.589, 7.29], [10.14, 11.436, 8.527], [1.638, 7.777, 8.086], [2.619, 1.922, 2.794], [7.931, 6.803, 5.951], [9.885, 1.439, 10.494], [5.512, 3.35, 11.48], [8.002, 9.081, 1.393], [7.12, 0.137, 2.923], [7.602, 7.758, 3.626], [4.976, 1.88, 1.998], [9.06, 5.096, 7.81], [7.427, 3.343, 6.724], [10.902, 4.703, 0.714], [4.983, 6.42, 10.872], [9.663, 6.865, 0.18], [11.128, 9.036, 7.869], [1.409, 9.121, 1.087], [9.583, 7.099, 9.097], [3.229, 0.737, 7.835], [7.327, 5.084, 11.415], [1.846, 1.397, 9.76], [6.636, 1.317, 5.145], [10.689, 10.901, 6.093], [0.553, 6.763, 11.148], [7.388, 7.452, 10.502], [7.915, 2.492, 0.15], [1.185, 2.417, 0.671], [3.833, 11.124, 2.824], [9.394, 2.524, 8.241], [9.229, 9.242, 10.618], [0.134, 2.394, 3.155], [7.721, 0.638, 8.94], [8.092, 10.835, 5.108], [6.524, 10.2, 9.83], [8.788, 5.189, 2.582], [5.631, 10.642, 4.708], [3.065, 0.684, 0.51], [8.147, 3.325, 4.186], [2.666, 6.701, 1.593], [10.001, 1.458, 1.527], [6.669, 3.777, 2.313], [4.958, 8.822, 11.056], [0.096, 6.97, 1.799], [3.513, 7.235, 6.36], [7.263, 3.615, 9.325], [0.703, 11.349, 11.351], [8.368, 11.419, 0.271], [11.097, 5.0, 9.3], [4.103, 10.737, 9.771], [6.775, 5.404, 4.125], [1.078, 2.08, 7.427], [9.131, 1.519, 5.825], [3.471, 6.11, 3.953], [1.087, 11.171, 8.066], [1.771, 4.404, 2.592], [10.447, 9.967, 1.197], [0.748, 8.188, 5.751], [5.465, 11.127, 0.388], [3.693, 8.849, 4.246], [5.626, 7.317, 4.992]], "P": [[5.256, 10.351, 10.755], [7.048, 10.865, 8.476], [0.37, 7.905, 7.125], [4.109, 7.625, 10.471], [7.708, 4.473, 3.218], [10.27, 5.848, 8.472], [6.886, 11.518, 4.35], [7.086, 6.837, 4.781], [11.023, 6.146, 0.614], [1.719, 1.068, 8.237]], "Si": [[3.012, 5.439, 2.527], [9.329, 1.138, 9.033], [4.124, 10.993, 8.139], [3.652, 0.953, 2.011], [9.0, 7.657, 10.489], [10.997, 1.011, 2.704], [6.56, 6.47, 11.466], [1.661, 1.112, 11.371], [11.152, 10.645, 7.606], [4.655, 9.954, 3.537], [6.923, 8.284, 2.238], [0.435, 10.403, 1.102], [4.003, 7.356, 4.821], [9.022, 1.34, 0.295], [9.543, 0.062, 5.237], [5.284, 3.382, 1.547], [1.466, 7.497, 0.808], [7.029, 3.577, 10.933], [7.827, 2.409, 5.478], [1.404, 2.864, 2.263], [9.001, 9.967, 0.507], [8.285, 3.677, 8.061], [3.174, 8.104, 7.644]]}}, "run_times": ["melt and quench on the learned potential PET-MAD-S 1.6 (with VASP's single points, to correct its pressure), 6 runs (101 to 104 atoms): 3,618 to 8,738 s each on 4 vCPUs (AMD EPYC, Intel Xeon).", "r²SCAN+rVV10 relaxation in VASP, 6 runs (101 to 104 atoms): 290 to 965 s each on 16 vCPUs (AMD EPYC, Intel Xeon).", "r²SCAN response to a field in VASP, 4 runs (101 to 104 atoms): 1,064 to 1,726 s each on 16 vCPUs (AMD EPYC, Intel Xeon).", "r²SCAN response to a field in VASP (again, by damped steps, as the Born charges had missed their sum rule), 2 runs (101 to 104 atoms): 2,290 to 2,429 s each on 16 vCPUs (AMD EPYC).", "r²SCAN+rVV10 force constants in VASP, 4 runs (101 to 104 atoms): 451 to 688 s each on 16 vCPUs (AMD EPYC).", "r²SCAN+rVV10 elastic constants in VASP, 5 runs (101 to 104 atoms): 725 to 1,408 s each on 16 vCPUs (AMD EPYC, Intel Xeon).", "HSE06 levels in VASP, 4 runs (101 to 104 atoms): 146 to 244 s each on 16 vCPUs (AMD EPYC, Intel Xeon).", "r²SCAN optical spectrum in VASP, 4 runs (101 to 104 atoms): 413 to 1,390 s each on 16 vCPUs (AMD EPYC).", "r²SCAN+rVV10 elastic constants in VASP, with no result: 1,233 s on 16 vCPUs (AMD EPYC)."]}